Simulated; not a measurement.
{"formula": "Ag2InAlTe4", "space_group": "I-4", "property": "point defect", "of": {"defect": "Sn on In's site"}, "method": {"name": "r²SCAN+rVV10 supercell at one k-point, searched from several starting structures in PBEsol, corrected for its size, and set against HSE06's band edges", "program": "VASP 6.6.1, with our DFT code for the band edges and the permittivity, and pydefect 0.10.1 for the correction", "known_error": "Twenty donors' levels were 0.15 eV from measured ones on average, but the seven deeper than 0.1 eV were 0.4 off and the worst 1.4; formation energies were 0.5 eV off for Schottky and Frenkel pairs, nearly all in halides, and a like calculation of neutral oxygen vacancies was 0.8 eV off."}, "notes": ["Charges from +1 to −1 were calculated, in a supercell of 48 atoms whose images lie 11.9 Å apart. There, at one mean-value k-point, away from Γ, VASP relaxed nine defect structures with PBEsol, and then, with r²SCAN+rVV10, the best at each charge that the defect held. A relaxation stops, often at its first step in the second functional, once it is predicted to gain under 4 meV more in the first or 8 meV in the second, and that gain is counted. One that runs out of steps may have up to 50 meV left. The size correction (after Kumagai and Oba) uses a static permittivity of 10.6 to 10.9 by axis.", "Only the nearest neighbours are listed, so longer bonds may be left out.", "The remaining notes are on the crystal's structure and ground state.", "r²SCAN+rVV10 puts Cu's and Ag's filled d levels too high, so such a compound's gap is typically 0.6 to 1.1 eV too narrow, and can close.", "With spin–orbit coupling a gap in r²SCAN+rVV10 is usually too narrow, so it needn't be nearer the real one than the gap without."], "caution": "Some of these results are doubtful; see the notes after them.", "values": {"host_band_gap_eV": 1.52, "stable_charges": [1, 0, -1], "transition_levels": [{"charges": "+1/0", "above_valence_band_eV": 0.9, "below_conduction_band_eV": 0.63}, {"charges": "0/-1", "above_valence_band_eV": 1.27, "below_conduction_band_eV": 0.25}], "formation_energy_with_fermi_level_at_valence_band_top_eV": {"+1": -0.07, "0": 0.82, "-1": 2.09}, "formation_energy_with_fermi_level_in_mid_gap_eV": 0.69, "growth_for_these_energies": {"favours_the_defect": "most", "chemical_potentials_from_elements_at_0_K_eV": {"Sn": -0.58, "In": -1.05}, "in_equilibrium_with": ["solid AgAlTe₂ from the Materials Project", "solid AgSnTe₂ (structure by analogy)"]}, "unpaired_electrons": {"+1": 0, "0": 1, "-1": 0}, "capture_of_a_carrier": {"charge_before": 0, "captures": "hole", "zero_phonon_line_eV": 0.9, "relaxation_energy_eV": 0.2, "mean_phonon_energy_meV": 20, "huang_rhys_factor": 10.3, "classical_barrier_to_nonradiative_capture_eV": 0.6, "emission_peak_if_radiative_eV": 0.69, "emission_width_at_300_K_eV": 0.25}}, "structure": {"cell": {"a": 6.407, "c": 12.401}, "sites": [["Ag", "2a", 0, 0, 0], ["Ag", "2c", 0, 0.5, 0.25], ["In", "2b", 0, 0, 0.5], ["Al", "2d", 0, 0.5, 0.75], ["Te", "8g", 0.2374, 0.2584, 0.8693]], "relaxed_in": "r²SCAN+rVV10", "starting_structure": "a calculated one, made by putting other elements into a structure from the Materials Project or the Crystallography Open Database and relaxing it with the learned potential PET-OMat"}, "ground_state": {"method": "r²SCAN+rVV10", "program": "our DFT code", "energy_above_hull_meV_per_atom": 0, "magnetic_order": "none"}, "notes_on_the_results": {"notes": ["Aligned by the mean electrostatic potential, HSE06's valence-band top lies 0.29 eV below r²SCAN+rVV10's, and its conduction-band bottom 0.15 eV above r²SCAN+rVV10's, whose gap is 1.08 eV with the supercell's settings. These values leave out spin–orbit coupling, which narrows the ground state's gap by 0.18 eV. Unless it is said below, a deep level stays put while those edges move, so its depth changes by that edge's shift.", "At a charge of +1, it has 4 Te at 2.81 Å, where In had 4 Te at 2.80 Å. At a charge of 0, with one unpaired electron and 80% of the atoms' spin on one Sn and four Te, it has 4 Te at 2.91 Å, where In had 4 Te at 2.80 Å. At a charge of −1, it has 4 Te at 3.01 to 3.06 Å, where In had 4 Te at 2.80 Å.", "At a charge of 0 the defect can capture a hole from the valence-band top, which frees 0.90 eV. The atoms then move, by 3.6 amu^½ Å in mass-weighted distance, and give 0.20 eV to phonons, so the emission peaks at 0.69 eV. Of that relaxation, 0.03 eV is the correction for the cell's size, mostly for the ions' polarisation beyond it. The motion and its forces are only those within the cell. By the forces that set off that motion, the phonons' mean energy is 20 meV, and so the Huang–Rhys factor is 10. That makes the band 0.15 eV wide at half its height in the cold, and 0.25 eV at 300 K. The two states' parabolas cross 0.60 eV up, which is the classical barrier to capture without light. Any error in HSE06's gap passes into these energies. Stiff modes rule the phonons' mean energy, so the Huang–Rhys factor is a lower bound. In our tests in GaN, this method's emission peaks were 0.15 to 0.9 eV too low.", "These further numbers aren't settled. At a charge of 0 the search for a trapped electron found one that is bound by 0.70 eV, but only 22% of it lies on its leading atom. The distortion that traps the electron costs 0.23 eV, so that its light would peak at 0.60 eV.", "With the Fermi level less than 0.07 eV above the valence-band top its energy is below zero, so it would form until it had pushed the Fermi level back."]}, "run_times": {"this_property": ["Our DFT code, r²SCAN single point, 2 runs (8 atoms): 15 s (36 k-points) and 30 s (144 k-points) on 4 vCPUs (Intel Xeon).", "Our DFT code, r²SCAN single point with band energies, 3 runs (8 atoms): from 8 s (36 k-points, bands at 3 k-points) to 37 s (36 k-points, bands at 49 k-points) on 4 vCPUs, summing to 64 s.", "Our DFT code, HSE06 single point with band energies (8 atoms, 75 k-points, bands at 3 k-points): 99 s on 16 vCPUs (AMD EPYC).", "Our DFT code, r²SCAN DFPT Γ-point phonons, permittivity and Born charges with their ground state (8 atoms, 5×5×5 k-mesh, 7×7×7 k-mesh for the density and further k-points of its own for the field's response): 2.3 min on 16 vCPUs (AMD EPYC).", "pydefect, finite-size charge corrections, 17 runs: 2 to 4 s each on 4 vCPUs (AMD EPYC), summing to 43 s.", "Its runs, timed or not, include those on the perfect crystal, and any on an element, but not those behind its hull of competing phases."]}}